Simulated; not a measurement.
{"formula": "DyAgSi", "space_group": "P-62m", "property": "plasma frequency and Fermi velocity", "method": {"name": "r²SCAN", "program": "Our DFT code and BoltzTraP2 26.3.1", "known_error": "In our tests on 28 metals, its plasma frequencies missed the measured ones by 13% in the median and were mostly too high, most of all in the magnets Fe and FeSn, at 1.7 and 2.6 times the measured."}, "notes": ["BoltzTraP2 interpolated the bands from 252 irreducible k-points. The sums over the Fermi surface are at 300 K, without spin–orbit coupling. The plasma frequency is Drude's, unscreened. All electrons are taken to have one mean free path λ, which isn't calculated. Correlations that make electrons heavier are left out.", "The remaining notes are on the crystal's structure and ground state.", "Dy is calculated as trivalent, with its 4f electrons held in the core, so their moment and levels are left out. Its PAW file is pslibrary's, regenerated with an added f projector that was set by agreement with VASP."], "caution": "Some of these results are doubtful; see the notes after them.", "values": {"plasma_frequency_eV": 1.42, "rms_fermi_velocity_1e5_m_per_s": 3.45, "resistivity_times_mean_free_path_1e-16_ohm_m2": 91.6, "lowest_plasma_frequency_eV": 1.12, "highest_plasma_frequency_eV": 1.88, "resistivity_times_mean_free_path_along_best_axis_1e-16_ohm_m2": 60.8, "resistivity_times_mean_free_path_along_worst_axis_1e-16_ohm_m2": 123}, "structure": {"cell": {"a": 7.018, "c": 4.181}, "sites": [["Dy", "3f", 0.4178, 0, 0], ["Ag", "3g", 0.7498, 0, 0.5], ["Si", "1a", 0, 0, 0], ["Si", "2d", "1/3", "2/3", 0.5]], "relaxed_in": "r²SCAN", "starting_structure": "a calculated one from the Materials Project"}, "ground_state": {"method": "r²SCAN", "program": "our DFT code", "energy_above_hull_meV_per_atom": 0, "magnetic_order_without_4f_moments": "none"}, "notes_on_the_results": {"notes": ["The plasma frequency is 1.12 eV in the ab plane and 1.88 along c, with a root mean square of 1.42. On their own k-mesh, these sums have 0.13 states per eV and atom at the Fermi level.", "The resistivity times λ is 123 × 10⁻¹⁶ Ω m² in the ab plane and 60.8 along c, with a harmonic mean of 91.6.", "In this method it has few carriers, whose number rests on a slight overlap of the bands, so these figures are only rough.", "The remaining notes are on the crystal's structure and ground state.", "Learned potentials relaxed some other structures of this formula and put them higher, and DFT didn't calculate them, so one may still be lower."]}, "run_times": {"this_property": ["Our DFT code, r²SCAN single point with band energies (9 atoms, 360 k-points, bands at 48 k-points): 20 s on 4 vCPUs (AMD EPYC).", "Our DFT code, r²SCAN single point with band energies, 4 runs (9 atoms, 360 k-points): from 14 s (bands at 126 k-points) to 18 s (bands at 320 k-points) on 16 vCPUs (AMD EPYC), summing to 65 s.", "BoltzTraP2, band interpolation and Boltzmann transport, 3 runs (9 atoms, 5 bands): from 4 s (48 irreducible k-points) to 5 s (252 irreducible k-points) on 4 vCPUs (AMD EPYC), summing to 14 s.", "Together these used 20 vCPU-minutes."]}}